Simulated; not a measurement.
{"formula": "Hf3Ti3In2", "space_group": "Immm", "property": "relaxed structure and formation energy", "method": {"name": "r²SCAN", "program": "dft", "known_error": "On alloys and other crystals with few anions or none in our tests, it missed measured formation enthalpies by 0.05 eV per atom and volumes by 1.5% on average. Its competing phases and elements may have used any of our builds. Put on one zero, their energies agreed within 0.13 meV per atom in nine of ten, but about one magnetic run in fifty ended in another state."}, "notes": ["A learned potential took the relaxation's first steps, and DFT finished it. No distortion of lower symmetry was looked for, except any that an order of spins or orbitals brings, so the crystal may be unstable against one.", "The values with spin–orbit coupling rest on a further run, with no atom moved and the spins started along c. All the others leave it out.", "The hull is built from a list of measured and predicted phases of these elements, in the same method. Most of those were relaxed by a learned potential and then loosely by DFT, which in a few left the potential's cell as it was.", "In our tests the cohesive energies of 22 transition metals missed by 0.4 eV per atom on average, and a compound carries its elements' errors in proportion.", "The states at the Fermi level are averaged over about 0.1 eV.", "A label such as Hf1 counts that element's sites, in the structure's order.", "The formation energy is relative to hcp Hf, ω-Ti (lower in r²SCAN than its usual form) and tetragonal In.", "Our list of phases has no other structure of this formula, so none was compared."], "caution": "Some of these results are doubtful; see the notes after them.", "structure": {"cell": {"a": 4.158, "b": 4.339, "c": 18.001}, "sites": [["Hf", "2a", 0, 0, 0], ["Hf", "4j", 0.5, 0, 0.3783], ["Ti", "2c", 0.5, 0.5, 0], ["Ti", "4j", 0.5, 0, 0.1217], ["In", "4i", 0, 0, 0.2496]], "relaxed_in": "r²SCAN", "before_relaxation": {"source": "a calculated one from the Alexandria database", "space_group": "Immm", "cell": {"a": 4.219, "b": 4.311, "c": 17.924}, "sites": [["Hf", "2a", 0, 0, 0], ["Hf", "4j", 0.5, 0, 0.3795], ["Ti", "2c", 0.5, 0.5, 0], ["Ti", "4j", 0.5, 0, 0.1193], ["In", "4i", 0, 0, 0.2499]]}}, "values": {"formation_energy_eV_per_atom": -0.129, "energy_above_hull_meV_per_atom": 62, "cohesive_energy_eV_per_atom": 4.87, "band_gap_eV": 0.0, "states_at_fermi_level_per_eV_per_atom": 0.78, "unenhanced_sommerfeld_coefficient_mJ_per_K2_per_mol_of_atoms": 1.83, "density_g_per_cm3": 9.29, "volume_Å3_per_atom": 20.3, "magnetic_order": "antiferromagnetic", "kind_of_order_is_decided_in_this_method": true, "net_moment_μB_per_formula_unit": 0.0, "formation_energy_with_spin_orbit_eV_per_atom": -0.134, "band_gap_with_spin_orbit_eV": 0.0, "states_at_fermi_level_with_spin_orbit_per_eV_per_atom": 0.77, "dimensions_of_bonding": 3, "is_polar": false, "nearest_neighbours_Å": {"Hf–Ti": 3.01, "In–In": 3.01}, "neighbours": {"Hf1": "8 Ti (4 at 3.01 and 4 at 3.02 Å) and 4 Hf at 3.08 Å [cuboctahedron]", "Hf2": "6 Ti (4 at 3.01 and 2 at 3.02 Å), 2 Hf at 3.08 Å and 4 In (2 at 3.11 and 2 at 3.16 Å) [cuboctahedron]", "Ti1": "8 Hf (4 at 3.01 and 4 at 3.02 Å) and 4 Ti at 3.08 Å [cuboctahedron]", "Ti2": "6 Hf (4 at 3.01 and 2 at 3.02 Å), 2 Ti at 3.08 Å and 4 In (2 at 3.10 and 2 at 3.17 Å) [cuboctahedron]", "In": "4 In at 3.01 Å, 4 Ti (2 at 3.10 and 2 at 3.17 Å) and 4 Hf (2 at 3.11 and 2 at 3.16 Å) [cuboctahedron]"}, "lowest_mixture_of_other_formulas": [{"formula": "Hf3In", "space_group": "I4/mmm", "share_of_atoms": 0.5, "formation_energy_eV_per_atom": -0.185, "structure_is_by_analogy": true}, {"formula": "Ti3In", "space_group": "I4/mmm", "share_of_atoms": 0.5, "formation_energy_eV_per_atom": -0.197, "structure_is_from": "the Materials Project"}], "energy_above_that_mixture_meV_per_atom": 62}, "notes_on_the_results": {"notes": ["Only some starts reach its moments, and DFT often gives such a metal moments that the real one lacks, so this one's may not be real."]}, "run_times": {"relaxation_and_ground_state": ["The learned potential PET-MAD, first guess at the structure, which DFT may not use (8 atoms): 10 s on 4 vCPUs (AMD EPYC).", "r²SCAN single point, 2 runs (8 atoms, 64 k-points, spin-polarised): 30 to 56 s each on 4 vCPUs.", "r²SCAN relaxation, 4 runs: from 13 s (8 atoms, 243 k-points, 6 steps) to 2.1 min (16 atoms, 135 k-points, spin-polarised, 5 steps) on 16 vCPUs (Intel Xeon), summing to 4.0 min.", "r²SCAN single point, 11 runs (8 atoms): from 15 s (320 k-points, light settings) to 66 s (320 k-points, spin-polarised, light settings) on 4 vCPUs (Intel Xeon), summing to 6.0 min.", "r²SCAN single point, 9 runs (16 atoms, spin-polarised): from 25 s to 2.5 min (both of those: 200 k-points, light settings) on 16 vCPUs, summing to 10 min.", "r²SCAN single point with band energies (16 atoms, 288 k-points, bands at 225 k-points, spin-polarised): 3.4 min on 16 vCPUs (Intel Xeon).", "r²SCAN single point with density of states (16 atoms, 80 k-points, 640-point k-mesh for the density of states, spin-polarised): 2.1 min on 16 vCPUs (Intel Xeon).", "r²SCAN+SOC single point with density of states (16 atoms, 80 k-points, 640-point k-mesh for the density of states): 4.6 min on 16 vCPUs (Intel Xeon).", "Together these used 7.0 vCPU-hours."]}}